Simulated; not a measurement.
{"material": "amorphous Hf₈₅Si₁₀Ta₅ oxide", "nominal_atomic_percent": {"Hf": 28.1, "O": 66.94, "Si": 3.31, "Ta": 1.65}, "how_its_cells_were_made": "The learned potential PET-MAD-S 1.6 cooled 6 melts of about 100 atoms (starting temperature 4100 to 4400 K) at 91 to 97 K/ps, with its pressure corrected to DFT's, to 45% of their starting temperature, and then to 300 K in a few ps. VASP, in r²SCAN+rVV10 without spin, then relaxed each glass's atoms and volume at 0 K. Springs kept the hot anions from pairing. So fast a quench leaves more disorder than a real glass has, and the composition may really crystallise or unmix.", "cell": "Number 4 of 6. One cell's values scatter about the glass's.", "atoms_in_the_cell": {"Hf": 29, "O": 66, "Si": 4}, "structure": {"method": "A learned potential's quench, last relaxed in r²SCAN+rVV10 by our DFT code.", "cubic_cell_side_angstrom": 10.556, "positions_angstrom": {"Hf": [[7.01, 8.81, 8.36], [0.34, 6.07, 1.64], [4.46, 6.75, 6.35], [5.48, 6.29, 9.38], [2.62, 4.7, 4.47], [8.18, 2.15, 6.77], [7.46, 7.64, 4.09], [10.46, 6.93, 5.2], [4.87, 1.87, 1.85], [7.32, 0.25, 3.42], [4.93, 10.25, 5.63], [1.87, 0.88, 7.26], [4.9, 0.66, 8.84], [8.58, 6.32, 10.11], [6.95, 3.09, 9.54], [6.03, 8.85, 1.07], [2.55, 8.68, 3.96], [9.47, 1.8, 1.46], [9.67, 0.32, 8.99], [2.02, 1.25, 3.39], [7.65, 4.08, 2.31], [7.47, 5.34, 6.57], [3.66, 3.62, 7.74], [2.16, 1.04, 0.11], [10.08, 10.51, 5.11], [10.13, 9.2, 1.84], [2.93, 4.72, 0.76], [1.48, 6.18, 8.36], [2.68, 8.39, 0.07]], "O": [[5.47, 5.24, 7.47], [8.92, 9.23, 8.32], [10.45, 7.44, 3.02], [3.1, 1.87, 8.92], [9.37, 3.56, 6.0], [8.19, 0.91, 5.19], [0.38, 1.96, 4.55], [9.33, 0.3, 2.99], [1.75, 6.41, 0.12], [10.07, 5.13, 9.33], [1.74, 4.13, 9.02], [2.86, 8.15, 2.15], [9.98, 1.08, 7.03], [5.63, 1.93, 0.03], [5.74, 0.02, 2.08], [2.21, 2.72, 6.62], [2.08, 5.37, 2.59], [2.84, 5.48, 6.88], [1.18, 9.64, 0.71], [9.34, 3.48, 3.22], [4.63, 5.4, 1.6], [4.61, 7.67, 0.11], [5.21, 7.78, 7.95], [3.59, 10.19, 10.13], [0.57, 4.76, 4.69], [3.29, 2.8, 0.78], [3.3, 0.06, 4.42], [10.49, 2.28, 9.89], [7.69, 6.66, 8.16], [5.59, 3.46, 3.12], [6.84, 5.04, 10.28], [4.09, 8.45, 5.39], [5.6, 1.4, 4.57], [5.46, 2.52, 8.06], [7.42, 1.99, 2.37], [9.23, 0.09, 0.45], [7.99, 1.5, 8.74], [0.9, 9.86, 3.48], [6.89, 3.53, 5.47], [7.84, 8.88, 2.34], [6.22, 10.37, 7.29], [8.64, 6.07, 5.0], [5.54, 7.74, 2.78], [1.12, 0.18, 8.98], [3.73, 0.13, 7.2], [4.28, 5.92, 4.24], [7.11, 7.69, 10.3], [4.0, 4.96, 9.52], [2.44, 7.81, 8.67], [6.55, 9.37, 4.68], [0.73, 4.13, 0.86], [8.32, 3.19, 0.51], [8.9, 5.5, 1.45], [1.2, 9.99, 6.02], [6.36, 6.85, 5.63], [9.92, 7.58, 0.44], [6.78, 5.75, 3.14], [4.31, 3.66, 5.58], [9.22, 8.65, 5.0], [3.24, 0.67, 1.9], [2.9, 2.98, 3.52], [0.08, 6.72, 7.13], [7.85, 3.9, 7.94], [0.86, 1.57, 1.72], [1.89, 7.01, 4.87], [6.22, 9.94, 9.84]], "Si": [[5.18, 6.16, 2.89], [5.53, 3.04, 4.73], [10.19, 3.42, 4.63], [0.37, 3.83, 9.85]]}}, "density": {"method": "The volume that VASP's r²SCAN+rVV10 gave after the learned potential's quench.", "known_error": "It was 4% from the measured density (root mean square) in 45 oxide glasses and dense films.", "g_per_cm3": 8.96}, "thermal_conductivity": {"method": "Calculated by the harmonic theory of Allen and Feldman, in r²SCAN+rVV10 without spin, by our plane-wave PAW DFT code. That relaxed the cell's atoms again at its volume, to 0.003 eV/Å, and found its force constants by perturbation theory, at 500 eV and Γ. They were interpolated to 4×4×4 wavevectors, with the long-ranged forces of the Born charges. A mode's diffusivity sums its couplings to the others by the heat flux, and we gave that sum's delta function a Gaussian's standard deviation of 1.2 meV, which is four spacings of the lower half of the modes. The modes have Bose–Einstein statistics, and the structure is frozen at every temperature. Anharmonicity, the long free paths of sound waves, any electrons' heat and a film's interfaces are left out.", "known_error": "It usually reads low, and it failed its check on films. For about 55 bulk oxide glasses at room temperature, it gave a median 0.8 of the measured value, and 0.65 to 1.1 for eight in ten. About a quarter of those were measured as diffusivities, which we multiplied by our own heat capacities. For 19 oxide and nitride films the median was 0.8 too, but that range was 0.5 to 1.6, and it predicted the changes between one laboratory's films no better than assuming none. In–Zn and In–Ga–Zn oxides read 0.45 to 0.75, and no oxide of Hf or Zr could be checked. Other temperatures are nearly unchecked, and the cold values can be much lower still, as Si₃N₄'s was at 100 K.", "at_300_k_w_per_m_k": 0.804, "along_x_y_and_z_at_300_k_w_per_m_k": [0.821, 0.819, 0.774], "by_temperature_w_per_m_k": {"100 K": 0.389, "150 K": 0.541, "200 K": 0.657, "250 K": 0.743, "300 K": 0.804, "400 K": 0.882, "500 K": 0.926, "600 K": 0.952}}, "dielectric_response": {"method": "Perturbation theory in r²SCAN+rVV10 by our DFT code, on a shifted 2×2×2 mesh, with the ions' part from the harmonic modes at Γ. One soft mode can dominate that part in a cell.", "known_error": "These weren't themselves checked against measurements. In 356 oxide cells both constants were a median 2% above those of a method in VASP, whose static constant erred by about 25% against measured oxides. That one was 1.6 to 1.8 times too high for five of nine films with much La or Zr, and only 0.4 to 0.6 of the four highest measured constants, those of Nb₂O₅, SrTa₂O₆, LaLuO₃ and a bismuth borate.", "electronic_dielectric_constant": 4.27, "static_dielectric_constant": 18.3, "mean_born_charges_e": {"Hf": 5.02, "O": -2.42, "Si": 3.58}}, "run_times": ["r²SCAN+rVV10 relaxation, perturbation theory with a field and Allen–Feldman sums in our DFT code (99 atoms): 909 s on 16 vCPUs (AMD EPYC)."]}